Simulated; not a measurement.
{"property": "hyperfine couplings of a paramagnetic defect, as ESR and ENDOR would see them", "host": "zinc-blende GaAs", "formula": "GaAs", "defect": "Cu on a site of Ga next to Si on a site of Ga", "symbol": "Cu_Ga–Si_Ga", "charge": 0, "spin_S": "1/2", "method": "HSE06 in the plane-wave PAW program VASP 6.6.1 (a patched build), in a supercell at a fixed spin. The starting structure and the spin came from an earlier search over sites, shapes and spins, in r²SCAN and HSE06 in our DFT code.", "no_result": "Its calculation didn't finish. So it has no couplings here, which says nothing of the real defect's.", "run_times": ["an HSE06 relaxation and hyperfine couplings in VASP, with no result as it passed its time limit: 60,004 s on 32 vCPUs (AMD EPYC)."]}